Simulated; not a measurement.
{"material": "I4₁md NbP(001) on Pm-3m Pd₃Sn(110)", "family": "joints between two conductors", "design": {"substrate": "Pd3Sn", "film": "NbP", "fit": 1}, "method": "One abrupt interface between two stoichiometric slabs in vacuum, at 0 K, with the film strained to the substrate. Indices are on the axes of each space group's standard setting. Each crystal was relaxed beforehand in r²SCAN+rVV10 in VASP. The learned potential PET-MAD ranked its faces and endings, and with D3 chose the arrangement, and but for magnetic metals and some other magnets set the film's thinning and inner displacements and each slab's far face, which DFT holds as they are. On earlier builds of our DFT code (PAW, 480 eV, dipole correction), r²SCAN+rVV10 first relaxed up to 6 Å on each side of the interface, and the same atoms of each slab alone, for up to three pairs of endings. The reported pair is the one that then had the highest work of separation less the cost of its two cuts, which is the potential's less what the bare slabs gain in DFT. The (001) of NbP is cut with its metal outermost. Wherever its bare slab's outer plane isn't yet wholly of P, the method starts that slab again with its outer bilayer slid and turned over, so that each Nb lies over an atom of P in the next bilayer, and each P over one of Nb. The film is then joined to the substrate again. PET-MAD, with D3, tries 48 placings of the two relaxed slabs as rigid bodies, and r²SCAN+rVV10 relaxes the best. That cell ends 0.50 J/m² below the first, so it's reported, and its positions from the learned potential are that placing's. In the reported joined cell, NbP's outer plane is wholly of P. The other bare slab is the search's own, and may not be its lowest.", "check_against_measurements": {"summary": "The works were compared with published values for 30 pairs. The 6 pairs of solid elements, whose values rest on estimated surface energies, were 0.27 J/m² off (root mean square), but the 24 of a metal on a carbide, nitride or boride, mostly measured as liquid drops and then raised by 28% (the median by which the solid metals' calculated surface energies exceed their liquids' measured surface tensions), were 1.3 J/m² too high on average, and their differences hardly beat predicting none (1.15 against 1.26 J/m²). The work functions of 41 faces, nearly all of elements, were 0.31 eV off, and 0.11 eV too low on average. Works between other compounds, and the distance, are unchecked. About a fifth of the library was added after this comparison: most of its magnets, ordered alloys and semimetals, every crystal of over 24 atoms, and those with Pr, Nd or a noble gas.", "properties": {"work of separation": {"bar": "missed, with an error in a change of 1.18 J/m², against a bar of 0.45 and 1.44 for predicting no change", "least_change_taken_as_resolved": "1.45 J/m²"}, "contact potential": {"bar": "missed, with an error in a change of 0.41 eV, against a bar of 0.30 and 0.82 for predicting no change", "least_change_taken_as_resolved": "0.45 eV"}}}, "warnings": ["Nothing tests how far the two crystals would react in time, or whether this interface could be grown. Other faces, endings or oxygen contents can give very different values."], "caution": "Some of these results are doubtful; see the notes after them.", "substrate": {"formula": "Pd3Sn", "space_group": "Pm-3m", "lattice_lengths_A": [3.993, 3.993, 3.993], "face": "(110)", "cells_in_the_ending": 1, "outer_planes_before_relaxing": "Pd₂, PdSn at 1.4 Å, Pd₂ at 2.8 Å", "on_the_relaxed_bare_face": "each element's outermost atom lies at a depth of 0.0 Å for Pd and 1.2 Å for Sn", "bare_work_function_eV": 4.32}, "film": {"formula": "NbP", "space_group": "I4_1md", "lattice_lengths_A": [3.334, 3.334, 11.399], "face": "(001)", "cells_in_the_ending": 1, "outer_planes_before_relaxing": "Nb, P at 0.9 Å, Nb at 2.8 Å", "on_the_relaxed_bare_face": "each element's outermost atom lies at a depth of 0.0 Å for P and 0.8 Å for Nb", "note": "The lattice lengths are the unstrained crystal's, and the bare levels the strained film's.", "bare_work_function_eV": 4.57}, "fit": "6 cells of NbP(001) on 3 of Pd₃Sn(110), with [010] along [1-11], in 67.6 Å² and 120 atoms; the film is strained by +3.7% and −2.2% in the plane and −0.5% along its normal", "values": {"work_of_separation_J_per_m2": 2.64, "shortest_distance_across_A": 2.24, "contact_potential_eV": 0.24}, "standard_errors": {}, "definitions": {"work_of_separation_J_per_m2": "The energy to part the interface into two relaxed slabs, with the film still strained.", "shortest_distance_across_A": "The shortest distance between an atom of the substrate and one of the film.", "contact_potential_eV": "The film's work function less the substrate's, on the bare faces that join."}, "search": ["the learned potential PET-MAD, with D3's dispersion, relaxed 30 placings of 3 pairs of endings, and has a work of separation of 3.86 J/m² for the first joined cell, against its own bare slabs", "Pd₃Sn ends, before relaxing and in one cell of its face, in Pd₂, PdSn at 1.4 Å, Pd₂ at 2.8 Å", "NbP ends, before relaxing and in one cell of its face, in Nb, P at 0.9 Å, Nb at 2.8 Å"], "other_endings": ["ranked 0.15 J/m² behind, before the first pair was started again, was the pair with Pd₃Sn ending in Pd, PdSn at 1.4 Å, Pd₂ at 2.8 Å (the cut goes through a plane of Pd₂, and leaves it partly filled, with Pd)", "ranked 0.65 J/m² behind, before the first pair was started again, was the pair with Pd₃Sn ending in PdSn, Pd₂ at 1.4 Å, PdSn at 2.8 Å", "only the first pair of endings was started again, so the others' values aren't given"], "bonding": "shortest distance across 2.24 Å (P–Pd, the film's atom first); contacts within 1.17 times their covalent radii and 0.7 Å of both atoms' shortest: P–Pd 11.8 per nm² at 2.24–2.62 Å, Nb–Pd 4.4 per nm² at 2.86–2.95 Å", "structure": {"cell_A": [[3.993, 5.647, 0.0], [-7.986, 5.647, 0.0], [0.0, 0.0, 40.32]], "symbols": "Pd Sn Pd Pd Pd Sn Pd Pd Pd Sn Pd Pd Pd Sn Pd Pd Pd Sn Pd Pd Pd Sn Pd Pd Pd Sn Pd Pd Pd Sn Pd Pd Pd Sn Pd Pd Pd Sn Pd Pd Pd Sn Pd Pd Pd Sn Pd Pd Pd Sn Pd Pd Pd Sn Pd Pd Pd Sn Pd Pd P Nb P Nb P Nb P Nb P Nb P Nb P Nb P Nb P Nb P Nb P Nb P Nb P Nb P Nb P Nb P Nb P Nb P Nb P Nb P Nb P Nb P Nb P Nb P Nb P Nb P Nb P Nb P Nb P Nb P Nb", "substrate_atoms": 60, "positions_from_the_learned_potential_A": [[-3.99, 5.65, 6.96], [-3.99, 8.48, 6.92], [-2.0, 9.87, 8.21], [-2.0, 7.08, 8.21], [-3.99, 8.47, 9.67], [-3.99, 5.65, 9.67], [-2.0, 7.06, 11.05], [-5.99, 4.24, 11.05], [-3.99, 5.65, 12.46], [-3.99, 8.47, 12.46], [-5.99, 4.24, 13.87], [-2.0, 7.06, 13.87], [-3.99, 8.47, 15.29], [-3.99, 5.65, 15.28], [-1.99, 7.06, 16.66], [-5.99, 4.24, 16.65], [-3.99, 5.65, 18.06], [-3.99, 8.47, 18.13], [-1.99, 9.88, 19.36], [-2.0, 7.06, 19.36], [0.0, 0.0, 6.96], [0.0, 2.83, 6.92], [2.0, 4.22, 8.21], [-5.99, 7.08, 8.21], [0.0, 2.83, 9.67], [-7.98, 5.65, 9.67], [-5.99, 7.06, 11.05], [2.0, 4.24, 11.05], [0.0, 0.0, 12.46], [0.0, 2.82, 12.46], [2.0, 4.24, 13.87], [-5.99, 7.06, 13.87], [-0.0, 2.82, 15.29], [3.99, 5.65, 15.28], [-5.99, 7.06, 16.66], [1.99, 4.24, 16.65], [-3.99, 11.29, 18.06], [-0.0, 2.82, 18.13], [2.0, 4.23, 19.36], [-5.99, 7.06, 19.36], [0.0, 5.65, 6.96], [-3.99, 2.83, 6.92], [-2.0, 4.22, 8.21], [-2.0, 1.43, 8.21], [-3.99, 2.83, 9.67], [0.0, 5.65, 9.67], [2.0, 7.06, 11.05], [-2.0, 4.24, 11.05], [0.0, 5.65, 12.46], [-3.99, 2.82, 12.46], [-2.0, 4.24, 13.87], [2.0, 7.06, 13.87], [-0.0, 8.47, 15.29], [-0.0, 5.65, 15.28], [2.0, 7.06, 16.66], [-2.0, 4.24, 16.65], [-0.0, 5.65, 18.06], [-0.0, 8.47, 18.13], [-1.99, 4.23, 19.36], [1.99, 7.06, 19.36], [3.03, 4.31, 33.4], [0.7, 3.84, 32.54], [0.04, 0.08, 30.58], [1.7, 5.25, 29.62], [-6.62, 4.78, 27.75], [3.04, 4.31, 26.83], [-3.62, 9.02, 24.92], [2.04, 2.9, 24.05], [-5.28, 3.84, 21.36], [1.71, 5.25, 22.2], [0.37, 6.2, 33.4], [-1.96, 5.73, 32.54], [-2.63, 1.96, 30.58], [-0.96, 7.14, 29.62], [-1.29, 1.02, 27.75], [0.37, 6.19, 26.83], [1.7, 5.25, 24.92], [-0.62, 4.78, 24.05], [2.04, 2.9, 21.36], [-5.62, 6.19, 22.2], [-2.29, 8.08, 33.4], [-4.62, 7.61, 32.54], [-5.29, 3.84, 30.58], [-3.62, 9.02, 29.62], [-3.95, 2.9, 27.75], [-2.29, 8.08, 26.83], [-0.96, 7.14, 24.92], [-3.29, 6.66, 24.05], [0.04, 0.08, 21.36], [-3.62, 9.02, 22.2], [1.04, 1.49, 33.4], [-1.3, 1.02, 32.54], [2.03, 2.9, 30.58], [-0.3, 2.43, 29.62], [-4.62, 7.61, 27.75], [1.04, 1.49, 26.83], [-5.62, 6.19, 24.92], [0.04, 0.08, 24.05], [-2.62, 1.96, 21.36], [-0.96, 7.13, 22.2], [-1.63, 3.37, 33.4], [-3.96, 2.9, 32.54], [-0.63, 4.78, 30.58], [-2.96, 4.31, 29.62], [0.7, 3.84, 27.75], [-1.62, 3.37, 26.83], [-0.29, 2.43, 24.92], [-2.62, 1.96, 24.05], [-3.29, 6.66, 21.36], [-2.95, 4.31, 22.2], [-4.29, 5.26, 33.4], [-6.62, 4.78, 32.54], [-3.29, 6.66, 30.58], [-5.62, 6.19, 29.62], [-1.96, 5.72, 27.75], [-4.29, 5.25, 26.83], [-2.95, 4.31, 24.92], [-5.28, 3.84, 24.05], [-0.62, 4.78, 21.36], [-0.29, 2.43, 22.2]], "relaxed_positions_A": [[-3.99, 5.65, 6.96], [-3.99, 8.48, 6.92], [-2.0, 9.87, 8.21], [-2.0, 7.08, 8.21], [-3.99, 8.47, 9.67], [-3.99, 5.65, 9.67], [-2.0, 7.06, 11.05], [-5.99, 4.24, 11.05], [-3.99, 5.65, 12.46], [-3.99, 8.47, 12.46], [-5.99, 4.24, 13.87], [-2.0, 7.06, 13.87], [-3.99, 8.46, 15.28], [-4.0, 5.65, 15.3], [-1.97, 7.02, 16.7], [-5.93, 4.2, 16.67], [-4.06, 5.61, 18.21], [-3.97, 8.36, 18.03], [-2.18, 9.88, 19.46], [-2.01, 7.02, 19.47], [0.0, 0.0, 6.96], [0.0, 2.83, 6.92], [2.0, 4.22, 8.21], [-5.99, 7.08, 8.21], [0.0, 2.83, 9.67], [-7.98, 5.65, 9.67], [-5.99, 7.06, 11.05], [2.0, 4.24, 11.05], [0.0, 0.0, 12.46], [0.0, 2.82, 12.46], [2.0, 4.24, 13.87], [-5.99, 7.06, 13.87], [-0.02, 2.8, 15.26], [4.0, 5.65, 15.21], [-5.97, 7.07, 16.75], [1.94, 4.24, 16.62], [-3.99, 11.2, 17.85], [-0.01, 2.91, 17.99], [2.18, 4.12, 19.37], [-6.56, 7.0, 19.64], [0.0, 5.65, 6.96], [-3.99, 2.83, 6.92], [-2.0, 4.22, 8.21], [-2.0, 1.43, 8.21], [-3.99, 2.83, 9.67], [0.0, 5.65, 9.67], [2.0, 7.06, 11.05], [-2.0, 4.24, 11.05], [0.0, 5.65, 12.46], [-3.99, 2.82, 12.46], [-2.0, 4.24, 13.87], [2.0, 7.06, 13.87], [0.01, 8.46, 15.27], [-0.0, 5.65, 15.3], [1.98, 7.09, 16.73], [-2.02, 4.25, 16.71], [0.08, 5.68, 18.21], [-0.0, 8.47, 18.12], [-1.93, 4.18, 19.51], [2.36, 6.89, 19.56], [3.06, 4.37, 33.37], [0.72, 3.89, 32.52], [0.06, 0.13, 30.56], [1.72, 5.3, 29.6], [-6.59, 4.83, 27.73], [3.06, 4.36, 26.81], [-3.61, 9.08, 24.88], [2.05, 2.95, 24.0], [-5.19, 3.85, 21.44], [1.72, 5.31, 22.13], [0.39, 6.25, 33.37], [-1.94, 5.78, 32.52], [-2.6, 2.01, 30.56], [-0.94, 7.19, 29.6], [-1.27, 1.07, 27.73], [0.4, 6.25, 26.81], [1.73, 5.3, 24.88], [-0.6, 4.82, 24.02], [2.08, 2.92, 21.33], [-5.57, 6.22, 22.21], [-2.27, 8.13, 33.37], [-4.6, 7.66, 32.52], [-5.26, 3.89, 30.56], [-3.6, 9.07, 29.6], [-3.93, 2.95, 27.73], [-2.27, 8.13, 26.81], [-0.92, 7.18, 24.9], [-3.26, 6.73, 24.05], [0.06, 0.11, 21.2], [-3.59, 9.07, 22.13], [1.06, 1.54, 33.37], [-1.27, 1.07, 32.52], [2.06, 2.95, 30.56], [-0.27, 2.48, 29.6], [-4.6, 7.66, 27.73], [1.06, 1.54, 26.81], [-5.59, 6.26, 24.9], [0.06, 0.14, 23.99], [-2.68, 2.09, 21.36], [-0.94, 7.18, 22.22], [-1.6, 3.42, 33.37], [-3.94, 2.95, 32.52], [-0.61, 4.83, 30.56], [-2.94, 4.36, 29.6], [0.73, 3.89, 27.73], [-1.6, 3.42, 26.81], [-0.26, 2.48, 24.88], [-2.58, 2.0, 24.04], [-3.29, 6.7, 21.36], [-2.92, 4.39, 22.23], [-4.27, 5.31, 33.37], [-6.6, 4.84, 32.52], [-3.27, 6.72, 30.56], [-5.6, 6.25, 29.6], [-1.93, 5.78, 27.73], [-4.26, 5.3, 26.81], [-2.93, 4.36, 24.91], [-5.27, 3.9, 24.08], [-0.58, 4.89, 21.27], [-0.27, 2.49, 22.1]], "largest_force_eV_per_A": 0.038}, "notes_on_the_results": {"warnings": ["The joined cell has rearranged, moving an atom of Nb in NbP by 2.0 Å, and another search could end elsewhere.", "Alone, the slab of NbP has rearranged, moving an atom of Nb by 2.0 Å, much as in the joined cell. Its bare levels are that slab's, and the work is measured against it.", "The new slab is one more start, and not a search of the face's reconstructions, and the second joined cell is one more placing. A lower joined cell would have a higher work, and could have another line-up and dipole. The comparison with measurements had each search's own bare slabs and joined cell, so it doesn't test a work that is found this way.", "The pairs of endings were ranked before this one was started again, and another could come first if it were too. The standard errors don't allow for that, or for a tie between endings."]}, "run_times": ["structure search with the learned potential PET-MAD and D3 (120 atoms): 232 s on 16 vCPUs (AMD EPYC).", "r²SCAN+rVV10 relaxation of a slab in our DFT code, 7 runs (60 to 120 atoms): 59 to 483 s each on 16 vCPUs (Intel Xeon).", "r²SCAN+rVV10 single point of a slab in our DFT code, 7 runs (60 to 120 atoms): 73 to 634 s each on 16 vCPUs (Intel Xeon).", "r²SCAN+rVV10 single point of a slab in our DFT code, 2 runs (120 atoms): 178 to 215 s each on 16 vCPUs (AMD EPYC).", "r²SCAN+rVV10 single point of a slab in our DFT code, 3 runs (60 atoms): 161 to 194 s each on 8 vCPUs (Intel Xeon).", "r²SCAN+rVV10 relaxation of a slab in our DFT code (60 atoms): 170 s on 8 vCPUs (Intel Xeon).", "search of a film's placings with the learned potential PET-MAD and D3 (120 atoms): 57 s on 16 vCPUs (Intel Xeon).", "r²SCAN+rVV10 relaxation of a slab in our DFT code (120 atoms): 161 s on 16 vCPUs (AMD EPYC)."]}